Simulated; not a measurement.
{"formula": "TlAu(IO3)4", "space_group": "C2", "property": "spin–orbit splittings at the band edges", "method": {"name": "r²SCAN with spin–orbit coupling", "program": "dft", "known_error": "In our tests on 11 semiconductors with no atom heavier than tellurium, r²SCAN's split-off energies were typically 5% under the measured ones (in Carrier and Wei, arXiv:cond-mat/0403409), while its gaps are usually too narrow, and its spin splittings have had only one test against measurement (Sakano et al., arXiv:1205.3005)."}, "notes": ["The bands, and so the gap, were made self-consistent with spin–orbit coupling, with no atom moved.", "Coordinates of k are in the reciprocal axes of the conventional cell.", "The remaining notes are on the crystal's structure and ground state.", "In our tests on compounds of Rh, Ir, Pd, Pt or Au with oxygen or a halogen, the gap in r²SCAN was typically 30 to 50% narrower than HSE06's, which may itself be too wide."], "structure": {"cell": {"a": 13.696, "b": 5.499, "c": 8.434, "beta": 109.26}, "sites": [["Tl", "2a", 0, -0.0046, 0], ["Au", "2b", 0, 0.1844, 0.5], ["I", "4c", 0.1525, 0.4906, 0.3427], ["I", "4c", 0.1794, 0.4434, 0.8323], ["O", "4c", 0.0271, 0.5733, 0.2014], ["O", "4c", 0.1028, 0.1651, 0.7291], ["O", "4c", 0.1159, 0.1808, 0.406], ["O", "4c", 0.153, 0.6536, 0.5283], ["O", "4c", 0.201, 0.8526, 0.1956], ["O", "4c", 0.2007, 0.3199, 0.0394]], "relaxed_in": "r²SCAN", "starting_structure": "a guess, made by putting other elements into another crystal's structure, and relaxing or resizing it with learned potentials"}, "values": {"r²SCAN_gap_without_the_coupling_eV": 2.22, "r²SCAN_gap_with_the_coupling_eV": 2.25, "valence_top_at": "near k = (1, 0, −0.02)", "conduction_bottom_at": "near k = (1, 0, −0.42)", "valence_spin_splitting_meV": 4, "valence_spin_splitting_coefficient_α_eV_Å": 0.12, "conduction_spin_splitting_meV": 14, "conduction_spin_splitting_coefficient_α_eV_Å": 0.11}, "ground_state": {"method": "r²SCAN", "program": "dft", "energy_above_hull_meV_per_atom": 0, "magnetic_order": "none"}, "notes_on_the_results": {"notes": ["Without the coupling, neither edge is a threefold level that lies clear of the other bands, so no split-off energy is given.", "Spins at the valence edge: the band's two branches lie 3.9 meV apart. The edge lies 0.016 Å⁻¹ from the zone-boundary point k = (1, 0, 0), where time reversal makes them meet, and 1.2 meV higher than the band there. Near that point they part by 2αk, with a linear coefficient α of 0.12 eV Å roughly along [1 0 3], 0.05 along [3 0 −2], and next to nothing at right angles to both. The spins mix Rashba's pattern with a radial one. Their component along any one axis makes up at most 84% of their squared length, with each direction of k weighted by its splitting squared. Rashba's pattern makes up 23% of the spins' squared length, with the same weights.", "Spins at the conduction edge: the band's two branches lie 14 meV apart. The edge lies 0.066 Å⁻¹ from the zone-boundary point k = (1, 0, −0.5), where time reversal makes them meet, and 3.2 meV lower than the band there. Near that point they part by 2αk, with a linear coefficient α of 0.11 eV Å roughly along [1 0 3], 0.07 along [3 0 −1], and next to nothing at right angles to both. The spins mix Rashba's pattern with a radial one. Their component along any one axis makes up at most 68% of their squared length, with each direction of k weighted by its splitting squared. Rashba's pattern makes up 21% of the spins' squared length, with the same weights."]}, "run_times": {"this_property": ["r²SCAN+SOC single point with band energies (18 atoms, 36 k-points, with a search for the band edges over many further k-points): 79 s on 16 vCPUs (Intel Xeon)."]}}